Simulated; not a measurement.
{"formula": "UPd2Si2", "space_group": "I4/mmm", "property": "phonon-limited electrical resistivity", "method": {"name": "Harmonic phonons and their coupling to each spin's electrons by linear response in PBEsol, without spin–orbit coupling, and then the Boltzmann equation with the spins held in the ground state's order, whose result our own script scales to the converged plasma energies", "program": "dft", "known_error": "It leaves out magnons and disorder of the spins, and in our tests it gave 0.24 to 0.79 times the measured resistivities of seven magnets that are ordered at 300 K, and Fe's current a polarisation of 21%, against 77% measured in a film (arXiv:2412.20531), but no crystal in those tests has f electrons among its bands."}, "notes": ["The mesh of phonons stands for a supercell 11 Å wide.", "The resistivity that is given without an axis is the inverse of the conductivity's mean over directions, any mean free path is a mean too, and each plasma energy a root mean square.", "Magnons and disorder of the spins are left out. They add to the resistivity and mix the two spins' currents, the more so the nearer the ordering temperature is, which isn't calculated here. PBEsol treats the f electrons of U as ordinary band electrons, which is wrong where they are nearly localised. Spin–orbit coupling, which mixes the spins, is left out too, and may matter with U.", "A magnet's phonons are interpolated plainly, with no correction from the mesh for the Fermi surface, which can put λ a fifth or more off.", "These numbers are for spins that are held in order, which can itself make directions differ. If the real crystal orders only below 300 K, or not at all, then at 300 K its current isn't polarised, and any disordered moments may scatter more than the phonons do.", "It's in PBEsol since we don't run r²SCAN's linear response on magnets.", "The remaining notes are on the crystal's structure and ground state.", "A partly filled 5f shell has several states in r²SCAN, and a calculation can end in one that is up to 0.1 eV per atom above the lowest, with another gap and another ranking of the magnetic orders. In our tests, r²SCAN's volumes for metals with moments on uranium ran from 4% too small to 7% too large.", "DFT can miss strong correlation in the 5f bands of uranium, so the real states at the Fermi level may be quite different.", "r²SCAN can give a metal moments that are too large, or that the real one lacks, and can choose the wrong order."], "caution": "Some of these results are doubtful; see the notes after them.", "values": {"resistivity_300K_microohm_cm": 65, "principal_resistivity_300K_microohm_cm": [56, 65, 77], "current_weighted_mean_free_path_300K_nm": 4.1, "size_of_the_currents_spin_polarisation_percent": 0, "carriers_by_spin": {"each": {"plasma_energy_eV": 1.3, "states_at_fermi_level_per_eV_per_atom": 0.5, "electron_phonon_coupling_lambda": 0.15, "transport_electron_phonon_coupling": 0.18}}}, "structure": {"cell": {"a": 4.096, "c": 10.255}, "sites": [["U", "2a", 0, 0, 0], ["Pd", "4d", 0, 0.5, 0.25], ["Si", "4e", 0, 0, 0.3862]], "relaxed_in": "r²SCAN", "starting_structure": "a calculated one from the Materials Project"}, "measured": ["The measured Néel temperature is 132 K, into an incommensurate order, by neutron diffraction, on a single crystal (Nakada et al., arXiv:1202.0369, 2012)."], "ground_state": {"method": "r²SCAN", "program": "dft", "energy_above_hull_meV_per_atom": 0, "magnetic_order": "antiferromagnetic"}, "notes_on_the_results": {"notes": ["The values aren't for the structure given, but for the one to which it relaxes again in PBEsol, where its volume is 4.7% smaller and its cell's proportions change by 2%. The moments within its atoms' spheres are 25% below the ground state's.", "The two spins conduct alike along every direction, so the current isn't polarised.", "Any mean free path isn't scaled to the converged plasma energies, and its convergence wasn't checked. With an eighth of the points on the mesh for the Fermi surface, the resistivity differs by up to 5%. For a spin that carries much of the current, the density of states on the mesh for the Fermi surface is 3% below the converged one, so λ is probably about as much too low. The phonons' own mesh wasn't refined. The phonons were calculated directly at none of the wavevectors that would double the magnetic cell, so an instability there could be missed.", "The remaining notes are on the crystal's structure and ground state.", "The ground state's moments on uranium are the spins alone, without the orbital moments that spin–orbit coupling brings. The real moments on uranium, and their order, may be quite different, and in many such metals they vanish.", "In its magnetic order, a distortion strains the crystal by up to 0.7%, which is averaged out in the structure that is given."]}, "run_times": {"this_property": ["PBEsol single point (10 atoms, 60 k-points, spin-polarised): 10 s on 4 vCPUs (AMD EPYC).", "PBEsol single point (10 atoms, 648 k-points, spin-polarised): 14 s on 16 vCPUs (AMD EPYC).", "PBEsol relaxation (10 atoms, 240 k-points, spin-polarised, 8 steps): 59 s on 16 vCPUs (AMD EPYC).", "PBEsol DFPT electron–phonon coupling with its ground state and Boltzmann resistivity (10 atoms, 243 k-points, 9-point q-mesh, 4,608-point fine k- and q-mesh, spin-polarised): 2.2 h on 60 vCPUs (Intel Xeon).", "Together these used 135 vCPU-hours."]}}